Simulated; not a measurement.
{"material": "I4/mcm Co₂B(110) on P4/mmm MnPt(110)", "family": "joints between two conductors", "design": {"substrate": "MnPt", "film": "Co2B", "fit": 1}, "method": "One abrupt interface between two stoichiometric slabs in vacuum, at 0 K, with the film strained to the substrate. Indices are on the axes of each space group's standard setting. Each crystal was relaxed beforehand in r²SCAN+rVV10 in VASP. The learned potential PET-MAD ranked its faces and endings, and with D3 chose the arrangement, and but for magnetic metals and some other magnets set the film's thinning and inner displacements and each slab's far face, which DFT holds as they are. r²SCAN+rVV10 in our DFT code (PAW, 480 eV, dipole correction) relaxed up to 6 Å on each side of the interface, and the same atoms of each slab alone, for up to three pairs of endings. The values are those of the pair with the highest work of separation less the cost of its two cuts, which is the potential's less what the bare slabs gain in DFT.", "check_against_measurements": {"summary": "The works were compared with published values for 30 pairs. The 6 pairs of solid elements, whose values rest on estimated surface energies, were 0.27 J/m² off (root mean square), but the 24 of a metal on a carbide, nitride or boride, mostly measured as liquid drops and then raised by 28% (the median by which the solid metals' calculated surface energies exceed their liquids' measured surface tensions), were 1.3 J/m² too high on average, and their differences hardly beat predicting none (1.15 against 1.26 J/m²). The work functions of 41 faces, nearly all of elements, were 0.31 eV off, and 0.11 eV too low on average. Works between other compounds, and the distance, are unchecked. About a fifth of the library was added after this comparison: most of its magnets, ordered alloys and semimetals, every crystal of over 24 atoms, and those with Pr, Nd or a noble gas.", "properties": {"work of separation": {"bar": "missed, with an error in a change of 1.18 J/m², against a bar of 0.45 and 1.44 for predicting no change", "least_change_taken_as_resolved": "1.45 J/m²"}, "contact potential": {"bar": "missed, with an error in a change of 0.41 eV, against a bar of 0.30 and 0.82 for predicting no change", "least_change_taken_as_resolved": "0.45 eV"}}}, "warnings": ["r²SCAN often makes a magnetic metal's moments too large, as it may MnPt's.", "Only one relative direction of the two magnets' spins was tried.", "Nothing tests how far the two crystals would react in time, or whether this interface could be grown. Other faces, endings or oxygen contents can give very different values."], "substrate": {"formula": "MnPt", "space_group": "P4/mmm", "lattice_lengths_A": [2.826, 2.826, 3.649], "face": "(110)", "cells_in_the_ending": 1, "outer_planes_before_relaxing": "MnPt, MnPt at 2.0 Å", "on_the_relaxed_bare_face": "each element's outermost atom lies at a depth of 0.0 Å for Mn and 0.2 Å for Pt", "bare_work_function_eV": 4.58}, "film": {"formula": "Co2B", "space_group": "I4/mcm", "lattice_lengths_A": [4.914, 4.914, 4.244], "face": "(110)", "cells_in_the_ending": 1, "outer_planes_before_relaxing": "Co₂, Co at 1.2 Å, B₂ at 1.7 Å, Co at 2.3 Å", "on_the_relaxed_bare_face": "each element's outermost atom lies at a depth of 0.0 Å for Co and 1.7 Å for B", "note": "The lattice lengths are the unstrained crystal's, and the bare levels the strained film's.", "bare_work_function_eV": 4.83}, "fit": "2 cells of Co₂B(110) on 2 of MnPt(110), with [1-1-1] along [1-10], in 29.2 Å² and 72 atoms; the film is strained by +2.2% and −3.2% in the plane and +0.6% along its normal", "values": {"work_of_separation_J_per_m2": 3.88, "shortest_distance_across_A": 2.46, "contact_potential_eV": 0.26}, "standard_errors": {}, "definitions": {"work_of_separation_J_per_m2": "The energy to part the interface into two relaxed slabs, with the film still strained.", "shortest_distance_across_A": "The shortest distance between an atom of the substrate and one of the film.", "contact_potential_eV": "The film's work function less the substrate's, on the bare faces that join."}, "search": ["the learned potential PET-MAD, with D3's dispersion, relaxed 32 placings of 2 pairs of endings, and has a work of separation of 4.75 J/m² for this one", "MnPt ends, before relaxing and in one cell of its face, in MnPt, MnPt at 2.0 Å", "Co₂B ends, before relaxing and in one cell of its face, in Co₂, Co at 1.2 Å, B₂ at 1.7 Å, Co at 2.3 Å", "MnPt's (110) is (100) on the fcc-like axes that are often used for it", "the potential has no spin, and was given V in place of Mn and Ni in place of Co", "in the search, magnetic MnPt kept its bulk's structure throughout", "in the search, ferromagnetic Co₂B kept its bulk's structure throughout"], "other_endings": ["in the same DFT with Co₂B ending in Co, B₂ at 0.6 Å, Co at 1.1 Å, Co₂ at 2.3 Å, which ranks 0.40 J/m² behind: contact potential −0.09 eV and work of separation 3.55 J/m², with a bare work function of 4.48 eV for Co₂B and B–Pt nearest across (its joined cell's furthest atom, of B, moved 0.68 Å)"], "bonding": "shortest distance across 2.46 Å (Co–Mn, the film's atom first); contacts within 1.17 times their covalent radii and 0.7 Å of both atoms' shortest: Co–Mn 13.7 per nm² at 2.46–2.50 Å, Co–Pt 13.7 per nm² at 2.57–2.63 Å", "magnetism": ["bulk MnPt is antiferromagnetic, with 4.0 µB on Mn, which came lowest from 6 collinear starts in VASP's r²SCAN before it was relaxed, by 72 meV for each magnetic atom; longer and non-collinear orders weren't tried, and the real crystal's may differ", "in our DFT code's spheres, which differ from VASP's, its magnetic atoms nearest the interface have 3.8 µB on Mn, against 4.2 µB on Mn at the bare face; inside the slab they have 4.0 µB on Mn", "MnPt's cells are counted as magnetic ones, and its slab's moments needn't cancel", "with spins started as in the bulk, the joined cell has 44.0 µB, and its parts 44.3"], "moments_of_the_structures_atoms_bohr_magnetons": [-0.04, -4.23, 4.04, -0.01, 0.0, -4.03, 4.02, 0.01, 0.04, -3.96, 3.85, 0.14, -0.04, -4.23, 4.04, -0.01, 0.0, -4.03, 4.02, 0.01, 0.05, -3.97, 3.83, 0.14, 1.54, -0.07, -0.05, 1.32, 1.39, 1.41, 1.44, -0.07, -0.07, 1.42, 1.4, 1.41, 1.37, -0.07, -0.07, 1.43, 1.35, 1.34, 1.33, -0.07, -0.08, 1.6, 1.78, 1.7, 1.54, -0.07, -0.05, 1.33, 1.39, 1.41, 1.45, -0.07, -0.07, 1.42, 1.4, 1.41, 1.37, -0.07, -0.07, 1.44, 1.33, 1.36, 1.37, -0.07, -0.08, 1.61, 1.76, 1.77], "structure": {"cell_A": [[0.0, 3.996, 0.0], [-7.298, 0.0, 0.0], [0.0, 0.0, 38.4]], "symbols": "Pt Mn Mn Pt Pt Mn Mn Pt Pt Mn Mn Pt Pt Mn Mn Pt Pt Mn Mn Pt Pt Mn Mn Pt Co B B Co Co Co Co B B Co Co Co Co B B Co Co Co Co B B Co Co Co Co B B Co Co Co Co B B Co Co Co Co B B Co Co Co Co B B Co Co Co", "substrate_atoms": 24, "positions_from_the_learned_potential_A": [[-1.82, 0.0, 6.81], [-3.65, 2.0, 6.81], [-3.65, 0.0, 8.81], [-1.82, 2.0, 8.81], [-1.82, 0.0, 10.81], [-3.65, 2.0, 10.81], [-3.65, 0.0, 12.81], [-1.82, 2.0, 12.81], [-1.82, 0.0, 14.8], [-3.65, 2.0, 14.8], [-3.65, 0.0, 16.8], [-1.82, 2.0, 16.8], [-5.47, 0.0, 6.81], [0.0, 2.0, 6.81], [0.0, 0.0, 8.81], [-5.47, 2.0, 8.81], [-5.47, 0.0, 10.81], [0.0, 2.0, 10.81], [0.0, 0.0, 12.81], [-5.47, 2.0, 12.81], [-5.47, 0.0, 14.8], [0.0, 2.0, 14.8], [0.0, 0.0, 16.8], [-5.47, 2.0, 16.8], [-5.47, 0.97, 31.59], [-5.47, 2.97, 31.02], [-7.29, 1.97, 31.02], [-7.29, 3.97, 30.45], [-4.85, 3.96, 29.27], [-6.08, 1.98, 29.27], [-7.29, 3.97, 28.09], [-7.29, 1.97, 27.52], [-5.47, 2.97, 27.52], [-5.47, 0.97, 26.95], [-6.68, 2.96, 25.78], [-0.61, 0.98, 25.78], [-5.47, 0.97, 24.6], [-5.47, 2.97, 24.03], [-7.29, 1.97, 24.03], [-7.29, 3.97, 23.46], [-4.85, 3.96, 22.28], [-6.08, 1.98, 22.28], [-7.29, 3.97, 21.1], [-7.29, 1.97, 20.53], [-5.47, 2.97, 20.53], [-5.47, 0.97, 19.96], [-6.68, 2.96, 18.79], [-0.61, 0.98, 18.79], [-1.82, 2.97, 31.59], [-1.82, 0.97, 31.02], [-3.64, 3.97, 31.02], [-3.64, 1.97, 30.45], [-1.2, 1.96, 29.27], [-2.43, 3.98, 29.27], [-3.64, 1.97, 28.09], [-3.64, 3.97, 27.52], [-1.82, 0.97, 27.52], [-1.82, 2.97, 26.95], [-3.03, 0.96, 25.78], [-4.26, 2.98, 25.78], [-1.82, 2.97, 24.6], [-1.82, 0.97, 24.03], [-3.64, 3.97, 24.03], [-3.64, 1.97, 23.46], [-1.2, 1.96, 22.28], [-2.43, 3.98, 22.28], [-3.64, 1.97, 21.1], [-3.64, 3.97, 20.53], [-1.82, 0.97, 20.53], [-1.82, 2.97, 19.96], [-3.03, 0.96, 18.79], [-4.26, 2.98, 18.79]], "relaxed_positions_A": [[-1.82, 0.0, 6.81], [-3.65, 2.0, 6.81], [-3.65, 0.0, 8.81], [-1.82, 2.0, 8.81], [-1.82, 0.0, 10.81], [-3.65, 2.0, 10.81], [-3.65, 0.0, 12.81], [-1.83, 2.01, 12.81], [-1.82, 0.02, 14.79], [-3.64, 2.0, 14.85], [-3.66, 0.01, 16.74], [-1.83, 2.02, 16.87], [-5.47, 0.0, 6.81], [0.0, 2.0, 6.81], [0.0, 0.0, 8.81], [-5.47, 2.0, 8.81], [-5.47, 0.0, 10.81], [0.0, 2.0, 10.81], [-0.0, 0.0, 12.81], [-5.47, 1.99, 12.81], [-5.48, -0.01, 14.78], [-0.01, 2.0, 14.86], [0.0, 0.0, 16.74], [-5.47, 1.98, 16.83], [-5.45, 0.95, 31.66], [-5.45, 2.94, 31.09], [-7.28, 1.95, 31.09], [-7.28, 3.94, 30.52], [-4.84, 3.93, 29.35], [-6.07, 1.96, 29.35], [-7.28, 3.94, 28.17], [-7.28, 1.95, 27.6], [-5.45, 2.94, 27.6], [-5.45, 0.95, 27.03], [-6.66, 2.93, 25.85], [-0.59, 0.96, 25.85], [-5.45, 0.95, 24.67], [-5.45, 2.94, 24.1], [-7.28, 1.95, 24.1], [-7.28, 3.94, 23.53], [-4.83, 3.94, 22.35], [-6.08, 1.94, 22.36], [-7.27, 3.94, 21.2], [-7.27, 1.94, 20.65], [-5.46, 2.92, 20.64], [-5.44, 0.92, 19.83], [-6.69, 2.94, 18.9], [-0.58, 0.97, 18.92], [-1.8, 2.94, 31.66], [-1.8, 0.95, 31.09], [-3.63, 3.94, 31.09], [-3.63, 1.95, 30.52], [-1.19, 1.94, 29.35], [-2.42, 3.95, 29.35], [-3.63, 1.95, 28.17], [-3.63, 3.94, 27.6], [-1.8, 0.95, 27.6], [-1.8, 2.94, 27.03], [-3.01, 0.94, 25.85], [-4.24, 2.96, 25.85], [-1.8, 2.94, 24.67], [-1.8, 0.95, 24.1], [-3.63, 3.94, 24.1], [-3.63, 1.95, 23.53], [-1.18, 1.95, 22.36], [-2.43, 3.94, 22.35], [-3.63, 1.94, 21.21], [-3.64, 3.94, 20.62], [-1.79, 0.97, 20.65], [-1.82, 2.97, 19.84], [-2.99, 0.97, 18.92], [-4.26, 2.91, 18.9]], "largest_force_eV_per_A": 0.076}, "run_times": ["structure search with the learned potential PET-MAD and D3 (72 atoms): 97 s on 16 vCPUs (AMD EPYC).", "r²SCAN+rVV10 relaxation of a slab in our DFT code, 6 runs (24 to 72 atoms): 26 to 2,287 s each on 16 vCPUs (AMD EPYC).", "r²SCAN+rVV10 single point of a slab in our DFT code, 5 runs (24 to 72 atoms): 63 to 3,366 s each on 16 vCPUs (AMD EPYC, Intel Xeon)."]}